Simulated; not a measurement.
{"formula": "CeInOSe2", "space_group": "P4/nmm", "property": "Bader charges", "method": {"name": "r²SCAN, with Bader's analysis of the density", "program": "our DFT code", "known_error": "In our tests on over 100 crystals, our DFT code's and VASP's mean charges of an element differed by 0.01 e in the median, and by about 0.3 e at most, in perchlorates, where our DFT code's match a calculation with all the electrons."}, "notes": ["Sites are numbered by element in the order of the structure's list, and are given only where an element's atoms differ by 0.05 e or more.", "A Bader charge is not an oxidation state: in a salt it's usually smaller, and in an alloy it also counts how the atoms share the space.", "Our own script averages the atoms' charges, and gives any maximum of the density on a bond between two like atoms of a non-metal or metalloid to those atoms.", "Electrons between the atoms, as in an electride, count as an atom's unless the density has a maximum there.", "The remaining notes are on the crystal's structure and ground state.", "r²SCAN leaves the 4f electron of trivalent Ce at the Fermi level, which can make an insulator a metal. A partly filled 4f shell has several states in r²SCAN, and a calculation can end in one that is up to 0.1 eV per atom above the lowest.", "r²SCAN can give a metal moments that are too large, or that the real one lacks, and can choose the wrong order."], "caution": "The crystal's structure or ground state is in some doubt; see the notes after the results.", "values": {"mean_charges_e": {"Ce": 2.11, "In": 1.15, "O": -1.29, "Se": -0.99}, "charges_of_unlike_sites_e": {"Se1": -0.91, "Se2": -1.06}, "mean_basin_volumes_Å3": {"Ce": 18.3, "In": 17.8, "O": 12.2, "Se": 30.8}}, "structure": {"origin_choice": 2, "cell": {"a": 4.014, "c": 13.657}, "sites": [["Ce", "2c", 0.25, 0.25, 0.09], ["In", "2c", 0.25, 0.25, 0.611], ["O", "2a", 0.75, 0.25, 0], ["Se", "2c", 0.25, 0.25, 0.4039], ["Se", "2c", 0.25, 0.25, 0.8026]], "relaxed_in": "r²SCAN", "starting_structure": "a calculated one, made by putting other elements into a structure from the Materials Project or the Crystallography Open Database and relaxing it with the learned potential PET-OMat"}, "ground_state": {"method": "r²SCAN", "program": "our DFT code", "energy_above_hull_meV_per_atom": 0, "magnetic_order": "antiferromagnetic", "kind_of_order_is_decided_in_this_method": false}, "notes_on_the_results": {"notes": ["The remaining notes are on the crystal's structure and ground state.", "The magnetic order is undecided, since the lowest states are too close to rank with confidence."]}, "run_times": {"this_property": ["Our DFT code, r²SCAN single point with Bader charges (40 atoms, 108 k-points, spin-polarised): 3.9 min on 16 vCPUs (Intel Xeon)."]}}